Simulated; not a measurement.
{"step": "Si• + H₂O → Si–OH + H", "site": "a dangling bond on Si, backed by one Ge, one O and one Si", "place": "0.6 Å into the Si₀.₇₅Ge₀.₂₅ from interface 1, the upper (001) face of Si₀.₇₅Ge₀.₂₅ under SiO₂", "stack": "HfO₂/SiO₂ on Si₀.₇₅Ge₀.₂₅(001)", "series": ["a molecule that passivates one dangling bond and frees an H atom (at H102, a dangling bond on Si, backed by one Ge, one O and one Si) in a stack of HfO₂/SiO₂ on Si₀.₇₅Ge₀.₂₅(001), by the molecule", "the step X• + H₂O → X–OH + H (X is the site's own atom), at the dangling bonds in a stack of HfO₂/SiO₂ on Si₀.₇₅Ge₀.₂₅(001)", "X• + H₂O → X–OH + H (X is the site's own atom), at the dangling bond that H102 leaves in a stack of HfO₂/SiO₂ on Si(001), and in stacks of the same bonding, by the channel's share of Ge"], "model": "The clean cell has 289 atoms and is 10.9 × 10.9 Å in the plane. It repeats 16 Å of Si₀.₇₅Ge₀.₂₅, 6 Å of amorphous SiO₂, 10 Å of amorphous HfO₂ and 6 Å of amorphous SiO₂, with no vacuum. The cell is a periodic stack of 16 Å of Si₀.₇₅Ge₀.₂₅(001), at Si's r²SCAN lattice in the plane, and 10 Å of amorphous HfO₂, of about 9.5 g/cm³, with 6 Å of amorphous SiO₂ between them on each side. The alloy is ordered, and its outermost plane on each face is all Si. The channel's two faces have 24 Si–O and 4 Si–H bonds, and 2 Si–Si between their own atoms. The film has just enough oxygen to close every shell. The learned potentials NEP89 and PET-MAD melted the film and cooled it over about 160 ps, with restraints that kept the faces' chosen bonds, the layers and a small dipole, and kept it from crystallising. It was chosen from several such quenches for a clean gap and a weak field in the channel, in r²SCAN, as HfO₂/SiO₂ on Si(001), whose elements were then changed. r²SCAN made and undid 12 defects in it, to let it settle, and relaxed its atoms and its period. A real interface has many local structures, and this is only one model.", "method": "Plane-wave PAW DFT in our DFT code, with waves that fade out about a cutoff of 510 eV and end at 561, the one k-point (¼, ¼, ¼) and 0.01 eV of Gaussian smearing. A model of springs sketched routes for this step, with its possible partners and the sides from which they meet. PET-MAD and another learned potential followed those, and proposed 8 routes. The meta-GGA r²SCAN took a single point at each one's top, and relaxed the ends of the lowest 5, with all atoms free in a fixed lattice. It ran a climbing-image nudged elastic band of five inner images on 3 of them, and the one with about the lowest top is given, with a preference for the named bonds and for low ends. The screened hybrid HSE06 then relaxed that route's ends and band again. The values in the double range-separated hybrid HISS and the long-range corrected hybrid LC-ωPBE are single points on HSE06's structures. The values in r²SCAN+rVV10 and the GGA RPBE are single points on r²SCAN's structures. The periodic images of each stage's fitted dipole are removed by this study's own model of layered dielectrics. Every functional's start, top and end were solved with a search for lower electronic states. This is one step at one site of one model, and another mechanism can be lower. The energies have no vibrations, tunnelling or temperature.", "known_errors": "Against 10 measured activation energies of H₂'s reaction with dangling bonds and of the H's loss, with zero-point terms, HSE06 was 0.35 eV off on average (16% of their size). That missed our marks, but beat predicting no change between like cases. The others' mean misses were: HISS 0.36 eV (17%), r²SCAN 0.39 eV (18%). At the Si and Ge of a channel, its barriers counted from H₂ in the gas were on average 0.33 eV too low (21%), and its energies to free an H atom 0.48 eV too high (18%). Some of the measured barriers count from H₂ dissolved in the oxide, which could move that first error by 0.1 eV (6%) either way. Those are all in Si, SiGe, SiC or SiO₂, and no other material's, passivant's or step's energy was checked. In 162 cases drawn at random, a wider search from another seed found a top over 0.1 eV lower in r²SCAN for 11, by up to 1.05 eV (65% of its barrier). In 124 cases, VASP's r²SCAN barrier on the same structures differed by 0.01 eV on average (0.9%). A site alone was relaxed once from the clean stack's structure, with no search for lower forms. ", "notes": ["In HSE06 and r²SCAN the H that is given off ends bonded to Si83, and not as a free atom.", "In HSE06 and r²SCAN the program warned that an end may lie above its minimum, which would make the barrier from it too low.", "In HSE06 the path dips at least 0.12 eV under its start on that side of the top, so the barrier from that dip is higher.", "In HSE06 the path dips at least 0.16 eV under its end on that side of the top, so the barrier from that dip is higher.", "In r²SCAN the path dips at least 0.06 eV under its start on that side of the top, so the barrier from that dip is higher.", "In r²SCAN another route's end, with the products placed otherwise, lies 0.27 eV under this one's, so the barrier from there is that much higher."], "conventions": "The reaction energy is the end's less the start's. Each is this route's own local minimum, with the reactants or the products side by side, and their lowest form can lie well under it. Atoms keep their numbers in the clean stack, but for added ones and the site's own H, which follow those, and z runs across the layers. Each near atom is given in one periodic image, so a bond may cross the cell's edge. An IAO charge is an atom's charge in our DFT code's intrinsic atomic orbitals.", "bonds_in_HSE06": {"broken": ["O290–H292"], "formed": ["Si83–H292", "Si91–O290"]}, "barrier_eV": {"HSE06": 0.44, "HISS": 0.58, "LC-ωPBE": 0.66, "r²SCAN": 0.37, "r²SCAN+rVV10": 0.36, "RPBE": 0.37}, "reverse_barrier_eV": {"HSE06": 0.6, "HISS": 0.71, "LC-ωPBE": 0.79, "r²SCAN": 0.62, "r²SCAN+rVV10": 0.6, "RPBE": 0.54}, "reaction_energy_eV": {"HSE06": -0.16, "HISS": -0.13, "LC-ωPBE": -0.13, "r²SCAN": -0.26, "r²SCAN+rVV10": -0.25, "RPBE": -0.17}, "eV over the neutral dangling bond alone and H₂O in the gas": {"start": {"HSE06": 0.09, "HISS": 0.03, "LC-ωPBE": 0.07, "r²SCAN": -0.13, "r²SCAN+rVV10": -0.33, "RPBE": 0.52}, "top": {"HSE06": 0.53, "HISS": 0.61, "LC-ωPBE": 0.73, "r²SCAN": 0.24, "r²SCAN+rVV10": 0.03, "RPBE": 0.89}, "end": {"HSE06": -0.07, "HISS": -0.1, "LC-ωPBE": -0.06, "r²SCAN": -0.38, "r²SCAN+rVV10": -0.58, "RPBE": 0.36}}, "agreement_of_the_functionals": {"spread_of_the_barrier": "0.30 eV, or 68% of HSE06's barrier", "all_give_the_reaction_energy_one_sign": true}, "paths": {"HSE06": {"distance_along_it_angstrom": [0.0, 2.26, 3.96, 5.57, 7.06, 7.74, 9.99], "uncorrected_energy_eV": [0.0, -0.01, -0.12, 0.44, -0.1, -0.31, -0.16], "lengths_angstrom": {"Si83–H292": [5.1, 4.94, 4.65, 3.86, 3.39, 3.12, 1.57], "Si91–O290": [2.99, 1.88, 1.82, 1.76, 1.63, 1.63, 1.64], "O290–H292": [0.97, 0.98, 0.97, 1.23, 2.48, 2.43, 2.69]}}, "r²SCAN": {"distance_along_it_angstrom": [0.0, 2.19, 3.92, 5.54, 6.88, 7.68, 9.67], "uncorrected_energy_eV": [0.0, 0.02, -0.06, 0.38, -0.23, -0.21, -0.26], "lengths_angstrom": {"Si83–H292": [5.08, 4.9, 4.63, 3.87, 3.45, 2.97, 1.57], "Si91–O290": [2.97, 1.9, 1.82, 1.77, 1.64, 1.64, 1.64], "O290–H292": [0.97, 0.98, 0.97, 1.22, 2.4, 2.29, 2.69]}}}, "hydrogen's_vibrations_in_r²SCAN": {"moving_atoms_with_all_others_held": ["H292"], "harmonic_modes_per_cm": {"start": [641, 1159, 3546], "top": ["1122i", 748, 1069], "end": [398, 700, 1642]}, "zero_point_energy_to_add_eV": {"barrier": {"H": -0.219, "D": -0.155}, "reverse_barrier": {"H": -0.057, "D": -0.041}, "reaction_energy": {"H": -0.162, "D": -0.114}}}, "rates": {"about": "Estimates as (kT/h) exp(−barrier/kT), with any zero-point term above, and with no entropy or tunnelling. They are for atoms that already lie as at that end, so the supply of a reactant isn't in them. A barrier under 0.15 eV has none, nor has a path with no top between its ends, or an end that is held or that lies over a dip. The isotope ratio is from the harmonic partition functions of the modes above. An error of 0.1 eV is a factor of 18 at 125 °C, and of 6 at 400 °C.", "forward at 125 °C": {"log10_per_second": {"r²SCAN": 11.0, "RPBE": 11.0}, "spread_in_decades": 0.0, "rate_over_that_with_D_for_every_moving_H": 6.5}, "forward at 400 °C": {"log10_per_second": {"r²SCAN": 12.0, "RPBE": 12.0}, "spread_in_decades": 0.0, "rate_over_that_with_D_for_every_moving_H": 3.1}, "reverse at 125 °C": {"log10_per_second": {"r²SCAN": 5.8, "r²SCAN+rVV10": 6.0, "RPBE": 6.8}, "spread_in_decades": 1.0, "rate_over_that_with_D_for_every_moving_H": 1.9}, "reverse at 400 °C": {"log10_per_second": {"r²SCAN": 8.9, "r²SCAN+rVV10": 9.1, "RPBE": 9.5}, "spread_in_decades": 0.6, "rate_over_that_with_D_for_every_moving_H": 1.6}}, "electrons_in_HSE06": {"gap of Si₀.₇₅Ge₀.₂₅, eV": 0.91, "start": {"iao_charges": {"O290": -0.78, "H291": 0.39, "H292": 0.37, "Si91": 0.58}, "hirshfeld_spins": {"Si91": 0.53, "Si88": 0.08}, "localised orbitals over the valence edge of Si₀.₇₅Ge₀.₂₅": [{"eV": 0.09, "spin": "up", "filling": 1.0, "largest_shares": {"Si91": 0.39, "Si88": 0.09, "Ge81": 0.06}}]}, "top": {"iao_charges": {"O290": -0.68, "H291": 0.41, "H292": 0.21, "Si91": 1.0}, "hirshfeld_spins": {"H292": 0.14, "Si84": 0.14, "O290": 0.09, "Ge79": 0.09}, "localised orbitals over the valence edge of Si₀.₇₅Ge₀.₂₅": [{"eV": 0.59, "spin": "up", "filling": 1.0, "largest_shares": {"H292": 0.18, "Ge79": 0.12, "Si84": 0.08, "Si92": 0.08}}]}, "end": {"iao_charges": {"O290": -0.82, "H291": 0.39, "H292": -0.08, "Si91": 1.07}, "hirshfeld_spins": {"Si92": 0.17, "Ge74": 0.16, "H292": 0.14, "Si83": 0.11}, "localised orbitals over the valence edge of Si₀.₇₅Ge₀.₂₅": [{"eV": 0.86, "spin": "down", "filling": 0.0, "largest_shares": {"Si92": 0.14, "H292": 0.14, "Ge74": 0.13, "Si83": 0.08}}]}}, "ends_in_HSE06": {"start": [{"atom": "O290", "bonds_angstrom": {"H291": 0.961, "H292": 0.965}, "bond_angles_degrees": [104.9]}, {"atom": "H291", "bonds_angstrom": {"O290": 0.961}}, {"atom": "H292", "bonds_angstrom": {"O290": 0.965}}, {"atom": "Si91", "bonds_angstrom": {"O97": 1.66, "Si88": 2.325, "Ge81": 2.346}, "bond_angles_degrees": [107.1, 107.5, 111.1]}], "end": [{"atom": "O290", "bonds_angstrom": {"H291": 0.958, "Si91": 1.637}, "bond_angles_degrees": [121.7]}, {"atom": "H291", "bonds_angstrom": {"O290": 0.958}}, {"atom": "H292", "bonds_angstrom": {"Si83": 1.572}}, {"atom": "Si91", "bonds_angstrom": {"O290": 1.637, "O97": 1.664, "Ge81": 2.323, "Si88": 2.328}, "bond_angles_degrees": [98.0, 105.8, 108.4, 112.5, 115.3, 117.2]}]}, "near_atoms_in_HSE06_angstrom": {"start": {"H292": [1.03, -0.37, 1.27], "O290": [0.07, -0.25, 1.24], "H291": [-0.08, 0.64, 1.58], "Si84": [1.86, 0.73, -1.33], "Si91": [-2.41, -1.0, -0.24], "Si92": [0.89, 2.62, -0.2], "O103": [0.12, 2.54, 1.29], "Ge81": [-0.82, -2.1, -1.57], "O101": [0.76, -3.0, 1.08], "O106": [2.77, -0.8, 1.35], "Si95": [3.48, -0.44, -0.09], "O272": [-1.31, -2.31, 2.7], "Si119": [0.23, -2.84, 2.6], "Si83": [-0.75, 3.4, -1.66], "Si88": [-3.53, 0.65, -1.45], "O97": [-3.55, -2.13, 0.21], "O205": [-2.01, 2.05, 2.81], "Si275": [-1.11, 3.22, 2.15], "O129": [-3.15, -0.31, 2.61], "Si75": [-2.18, 1.97, -2.85], "O236": [1.47, -1.99, 3.26], "Si160": [2.97, -1.59, 2.76], "Si217": [-2.74, -1.75, 3.26], "Si175": [-3.43, 1.28, 2.82], "O100": [-2.1, 4.07, 1.18], "O107": [-4.35, 1.84, 1.6], "Si89": [-1.85, 4.87, -0.24], "Si94": [-4.62, -3.28, -0.23]}, "top, those over 0.1 Å from the start": {"H292": [0.0, 0.0, 0.0], "O290": [-1.07, -0.27, 0.55], "H291": [-1.27, 0.36, 1.25], "Si84": [1.62, 0.58, -1.12], "Si91": [-2.3, -1.01, -0.47], "Ge81": [-0.79, -2.2, -1.77], "O101": [0.67, -2.89, 1.04], "O97": [-3.35, -2.07, 0.24], "Si94": [-4.51, -3.19, -0.22]}, "end, those over 0.1 Å from the start": {"H292": [-1.11, 1.98, -0.61], "O290": [-1.21, -0.37, 0.68], "H291": [-1.48, 0.18, 1.4], "Si91": [-2.28, -1.01, -0.38], "Si92": [1.01, 2.61, -0.11], "O103": [0.22, 2.58, 1.36], "Ge81": [-0.78, -2.19, -1.7], "Si83": [-0.83, 3.22, -1.54], "O97": [-3.4, -2.08, 0.23], "Si75": [-2.23, 1.96, -2.95], "Si94": [-4.52, -3.22, -0.21]}}, "other_routes_in_r²SCAN": ["Its top lies 0.42 eV over the given one's.", "Its top lies 0.07 eV over the given one's.", "Its start relaxed to quite another structure."], "run_times": ["r²SCAN relaxation in our DFT code (289 atoms): 197 s on 16 vCPUs (AMD EPYC).", "r²SCAN single point with a search for lower states in our DFT code, 2 runs (288 to 289 atoms): 242 to 583 s each on 32 vCPUs (AMD EPYC, Intel Xeon).", "sketches of the reaction's routes from a model of springs: 2 s on 2 vCPUs (AMD EPYC).", "searches for saddles and their ends with a learned potential, and not DFT (291 atoms): 80 s on one shared H100.", "r²SCAN single point in our DFT code, 8 runs (291 atoms): 98 to 314 s each on 32 vCPUs (AMD EPYC, Intel Xeon).", "r²SCAN relaxation of a reaction's end in our DFT code, 17 runs (288 to 291 atoms): 209 to 1,198 s each on 32 vCPUs (AMD EPYC, Intel Xeon).", "search of the reaction's routes with the learned potential PET-MAD (291 atoms): 795 s on 16 vCPUs (Intel Xeon).", "r²SCAN elastic band in our DFT code, 3 runs (291 atoms): 4,276 to 13,234 s each on 32 vCPUs (AMD EPYC, AMD EPYC 9755).", "r²SCAN single point with a search for lower states in our DFT code, 3 runs (291 atoms): 25 to 28 s each on one H100.", "HSE06 relaxation in our DFT code (289 atoms): 642 s on 32 vCPUs (AMD EPYC).", "HSE06 single point with a search for lower states in our DFT code, 2 runs (288 to 289 atoms): 63 to 87 s each on one H200.", "HSE06 relaxation of a reaction's end in our DFT code, 2 runs (291 atoms): 41 to 45 s each on one H100.", "HSE06 elastic band in our DFT code (291 atoms): 20,148 s on 60 vCPUs (AMD EPYC).", "HSE06 single point with a search for lower states in our DFT code, 3 runs (291 atoms): 72 to 104 s each on one H100.", "HSE06 relaxation of a reaction's end in our DFT code (288 atoms): 37 s on one H200.", "HISS single point with a search for lower states in our DFT code, 4 runs (289 to 291 atoms): 96 to 132 s each on one H100.", "HISS single point with a search for lower states in our DFT code (288 atoms): 80 s on one H200.", "RPBE single point with a search for lower states in our DFT code, 2 runs (291 atoms): 20 to 22 s each on one H100.", "RPBE single point with a search for lower states in our DFT code, 3 runs (288 to 291 atoms): 91 to 226 s each on 32 vCPUs (AMD EPYC, Intel Xeon).", "r²SCAN+rVV10 single point with a search for lower states in our DFT code, 4 runs (288 to 291 atoms): 119 to 746 s each on 32 vCPUs (AMD EPYC, Intel Xeon).", "r²SCAN+rVV10 single point with a search for lower states in our DFT code (291 atoms): 20 s on one H100.", "LC-ωPBE single point with a search for lower states in our DFT code, 3 runs (291 atoms): 149 to 430 s each on one H100.", "LC-ωPBE single point with a search for lower states in our DFT code, 2 runs (288 to 289 atoms): 138 to 144 s each on one H200.", "r²SCAN displacements of hydrogen in our DFT code, 3 runs (291 atoms): 329 to 756 s each on 32 vCPUs (Intel Xeon)."]}